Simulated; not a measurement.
{"formula": "Ca10O(PO4)6", "space_group": "P-6", "property": "second-order optical susceptibility", "method": {"name": "r²SCAN perturbation theory to third order, for the electrons at low frequency with the ions held", "program": "The DFT code, with our own scripts for the figures over directions", "known_error": "In our tests on 17 crystals with gaps over 1.5 eV in r²SCAN, a main entry was typically 15% from the one measured with infrared light and at worst 3 times it, in NaNO₂, and small entries were far rougher."}, "notes": ["The response has local fields but no excitons, and keeps r²SCAN's own gap, which is about 3.5 eV on its k-mesh, though a mesh can miss the band edges.", "d is half of χ⁽²⁾, in Voigt's notation with x along a and z along c. Symmetry, and Kleinman's at low frequency, gives the entries that aren't listed, and all change sign in the inverted crystal.", "A powder's d is Kurtz and Perry's root mean square over orientations, which ignores phase matching. The largest d is a size, without its sign.", "Miller's ratio is the powder's d over the cube of the mean linear susceptibility.", "The remaining notes are on the crystal's structure and ground state.", "The gap in r²SCAN is typically 20 to 30% too narrow, by our tests."], "caution": "Some of these results are doubtful; see the notes after them.", "structure": {"cell": {"a": 9.463, "c": 6.844}, "sites": [["Ca", "2g", 0, 0, 0.2443], ["Ca", "2h", "1/3", "2/3", 0.247], ["Ca", "3j", 0.4413, 0.103, 0], ["Ca", "3k", 0.3953, 0.3407, 0.5], ["P", "3j", 0.0794, 0.7143, 0], ["P", "3k", 0.0226, 0.3029, 0.5], ["O", "1e", "2/3", "1/3", 0], ["O", "3j", 0.0099, 0.83, 0], ["O", "3j", 0.1918, 0.4595, 0], ["O", "3k", 0.0906, 0.8836, 0.5], ["O", "3k", 0.1459, 0.4875, 0.5], ["O", "6l", 0.0242, 0.6049, 0.1831], ["O", "6l", 0.3405, 0.0911, 0.3213]], "relaxed_in": "r²SCAN", "starting_structure": "a calculated one from the Materials Project"}, "values": {"powder_d_pm_per_V": 0.73, "largest_d_with_pump_and_harmonic_polarised_alike_pm_per_V": 1.06, "light_polarised_for_that_d": "at θ = 90° from z and φ = 10° from x", "d_pm_per_V": {"d11": -0.92, "d22": 0.52}, "refractive_indices_for_light_polarised": {"across c": 1.672, "along c": 1.677}, "miller_ratio_pm_per_V": 0.125}, "measured": ["Measured on Ca10(PO4)6O (voelckerite (apatite group)): refractive index 1.633 (at 589 nm)."], "ground_state": {"method": "r²SCAN", "program": "dft", "energy_above_hull_meV_per_atom": 3, "magnetic_order": "none"}, "notes_on_the_results": {"notes": ["A vibration at Γ is imaginary, at 61i cm⁻¹, so in r²SCAN the crystal would distort, unless zero-point motion or heat holds it. The values are for the structure as it stands."]}, "run_times": {"this_property": ["r²SCAN DFPT Raman tensors and χ⁽²⁾ with their ground state (41 atoms, 12 k-points, further k-points of its own for the field's response): 2.1 min on 16 vCPUs (AMD EPYC)."]}}